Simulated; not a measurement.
{"formula": "Cu2GaF6", "space_group": "Pnnm", "property": "electric field gradients and quadrupole couplings", "method": {"name": "r²SCAN+U (U = 3 eV on Cu)", "program": "dft", "known_error": "In our tests on 74 crystals, none a known magnet or with a U, 83 quadrupole couplings lay typically 10% from the measured ones, but small ones can be far off, and in four salts with nearly degenerate d orbitals Fe's Mössbauer splittings were mostly 1.6 to 3 times too large."}, "notes": ["The gradients are for atoms at rest. Vzz is the tensor's principal value of largest size. A coupling is the size of eQVzz/h, for the isotope's tabulated quadrupole moment Q (Stone, IAEA, INDC(NDS)-0833, 2021). A site's number counts its element's sites in the structure's order.", "The gradients are those of the magnetic state, whose order, uneven filling of the orbitals or slight distortion can give a site a gradient or an asymmetry that the structure's symmetry forbids. Where it makes a site's atoms differ, the largest is given. An NQR line leaves out the hyperfine field of that order, which would split it.", "The remaining notes are on the crystal's structure and ground state.", "In our tests on five chlorides and bromides, the gap in r²SCAN with a U was up to 1.5 eV too narrow. We have tested no fluoride, whose gap may be several eV too narrow.", "r²SCAN+U can choose the wrong magnetic order, or give one to a crystal that really has none."], "caution": "The crystal's structure or ground state is in some doubt; see the notes after the results.", "values": {"sites": {"Cu": {"Vzz_1e21_V_per_m2": -11.2, "asymmetry": 0.06, "Vzz_axis": "at 84° to its shortest bond (to F)", "isotope": "63Cu", "quadrupole_coupling_size_MHz": 59.7, "highest_NQR_line_MHz": 29.9}, "Ga": {"Vzz_1e21_V_per_m2": 2.06, "asymmetry": 0.18, "isotope": "69Ga", "quadrupole_coupling_size_MHz": 8.52, "highest_NQR_line_MHz": 4.29}, "F1": {"Vzz_1e21_V_per_m2": -6.95, "asymmetry": 0.52}, "F2": {"Vzz_1e21_V_per_m2": 10.4, "asymmetry": 0.72}}}, "structure": {"cell": {"a": 4.839, "b": 5.441, "c": 8.585}, "sites": [["Cu", "4e", 0, 0, 0.1897], ["Ga", "2c", 0, 0.5, 0], ["F", "4g", 0.1773, 0.1851, 0], ["F", "8h", 0.2318, 0.6322, 0.1561]], "relaxed_in": "r²SCAN+U (U = 3 eV on Cu)", "starting_structure": "a calculated one from the Alexandria database"}, "ground_state": {"method": "r²SCAN+U", "program": "dft", "energy_above_hull_meV_per_atom": 77, "magnetic_order": "ferromagnetic", "kind_of_order_is_decided_in_this_method": false}, "notes_on_the_results": {"notes": ["Among the atoms of Cu, Vzz lies along 2 different directions.", "By Löwdin's projections, Cu's d orbitals hold 9.54 electrons, and dxy + dx²−y² − (dxz + dyz)/2 − dz² is −0.42, with z along the axis of Vzz. These counts move charge from anions to cations, so they compare only between sites with like neighbours, and to about 0.03 electron. A positive imbalance makes Vzz more positive, but uneven p orbitals, which aren't counted, often outweigh it.", "The remaining notes are on the crystal's structure and ground state.", "The lowest calculated mixture of competing phases rests on the fitted energy of Cu, with which that metal's compounds are usually off by 0.1 eV for each of its atoms, and seldom by over 0.3. Alloys and other metal-rich compounds of Cu are left out in r²SCAN+U, and one of them might lower the mixture.", "The magnetic order is undecided, since the lowest states are too close to rank with confidence.", "The electrons with a U may settle in several states, and this is the lowest that a search found in this cell."]}, "run_times": {"this_property": ["r²SCAN+U single point with electric field gradients, 2 runs (18 atoms, spin-polarised): 36 s (392 k-points) and 78 s (864 k-points) on 16 vCPUs (AMD EPYC).", "r²SCAN+U single point (18 atoms, 480 k-points, spin-polarised): 73 s on 16 vCPUs (AMD EPYC).", "Together these used 50 vCPU-minutes."]}}